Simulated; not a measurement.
{"formula": "Sc0.25Ti0.75Pd2In", "space_group": "Fm-3m", "property": "random alloy", "of": {"alloy": "Sc1-xTixPd2In", "x": 0.75}, "method": {"name": "r²SCAN on a special quasirandom cell of 64 atoms, at 0 K and without the entropy of mixing", "program": "The DFT code, and icet 4.0 for the arrangement", "known_error": "We have no test on such alloys, and in our tests on eight alloys of two metals, the mixing energy missed the measured or fitted one by 17 meV per atom on average, and by 48 in Cu–Au."}, "notes": ["Neither end member was found to have moments, and the cell was calculated without spin.", "The cell holds only 4 Sc atoms, so it is a rough stand-in for a random alloy.", "The distances are means over each shared site's 8 nearest atoms."], "values": {"mixing_energy_meV_per_atom": -2.5, "interaction_parameter_eV_per_shared_site": -0.053, "formation_energy_eV_per_atom": -0.688, "density_g_per_cm3": 9.35, "volume_Å3_per_atom": 16.64, "volume_above_vegards_law_percent": 0.0, "mean_nearest_neighbour_distances_Å": {"Sc–Pd": 2.85, "Ti–Pd": 2.77}}, "structure": {"cell": {"a": 6.434}, "sites": [[{"Sc": 0.25, "Ti": 0.75}, "4a", 0, 0, 0], ["Pd", "8c", 0.25, 0.25, 0.25], ["In", "4b", 0.5, 0.5, 0.5]], "relaxed_in": "r²SCAN", "starting_structure": "one between the relaxed ScPd2In and Pd2TiIn, both begun in the structure of ScPd2In, which is a calculated one from the Materials Project"}, "ground_state": {"method": "r²SCAN", "program": "dft", "energy_above_hull_meV_per_atom": 0}, "notes_on_the_results": {"notes": ["By a learned potential, Pd2TiIn would distort in this structure and gain 11 meV per atom. Its energy and volume leave that out, while the alloy's cell was free to distort, so the mixing energy may be too low, and the departure from Vegard's law may be the distortion's.", "The mixing energy takes the end members on the cell's own k-points, and would be −2.6 meV per atom with them on their usual meshes. In our tests on small cells of metals, the k-points left errors of up to 4 meV per atom in the mixing energy.", "The structure is the supercell's average, in ScPd2In's symmetry, and the atoms lie up to 0.27 Å from its sites. A learned potential took the relaxation's first steps, and DFT finished it.", "The formation energy is relative to ω-Ti (lower in r²SCAN than its usual form), hcp Sc (ferromagnetic in r²SCAN, unlike the real metal; the moments lower that metal by about 40 meV per Sc atom), fcc Pd (ferromagnetic in r²SCAN, unlike the real metal; the moments lower that metal by about 10 meV per Pd atom) and tetragonal In."]}, "run_times": {"this_property": ["r²SCAN single point, 7 runs: from 4 s (4 atoms, 8×8×8 k-mesh, light settings) to 9 s (8 atoms, 256 k-points, spin-polarised, light settings) on 4 vCPUs (AMD EPYC), summing to 45 s.", "r²SCAN relaxation, 2 runs (4 atoms, 4 steps): 8 s (8×8×8 k-mesh) and 13 s (15×15×15 k-mesh) on 4 vCPUs (AMD EPYC).", "r²SCAN single point with band energies (4 atoms, 9×9×9 k-mesh, bands at 108 k-points): 6 s on 4 vCPUs (AMD EPYC).", "The learned potential PET-MAD, first guess at the structure, which DFT may not use (4 atoms): 19 s on 4 vCPUs (AMD EPYC).", "r²SCAN single point, 14 runs: from 4 s (4 atoms, 8×8×8 k-mesh, light settings) to 22 s (4 atoms, 1,536 k-points) on 4 vCPUs (AMD EPYC), summing to 2.4 min.", "r²SCAN single point (64 atoms, 96 k-points): 3.1 min on 16 vCPUs (AMD EPYC).", "r²SCAN relaxation, 3 runs (4 atoms, 4 steps): from 9 s (8×8×8 k-mesh, spin-polarised) to 15 s (15×15×15 k-mesh) on 4 vCPUs (AMD EPYC), summing to 34 s.", "r²SCAN relaxation (64 atoms, 48 k-points, 2 steps): 2.0 min on 16 vCPUs (AMD EPYC).", "r²SCAN single point with band energies (4 atoms, 9×9×9 k-mesh, bands at 132 k-points): 8 s on 4 vCPUs (AMD EPYC).", "The learned potential PET-MAD, relaxations of the shaken end members, with the choice of their supercell (64 atoms): 1.7 min on 4 vCPUs (AMD EPYC).", "icet and the learned potential PET-MAD, search for a special quasirandom structure, and its relaxation to start DFT from (64 atoms): 99 s on 4 vCPUs (AMD EPYC).", "r²SCAN relaxation, unconverged (64 atoms, 48 k-points, 6 steps): 8.7 min on 16 vCPUs (AMD EPYC).", "Together these used 4.2 vCPU-hours.", "Its runs, timed or not, include those on its pure end members."]}}